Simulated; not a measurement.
{"formula": "Sr2CuZrSe5", "space_group": "Cmc2_1", "property": "electric field gradients and quadrupole couplings", "method": {"name": "r²SCAN+rVV10", "program": "dft", "known_error": "In our tests on 74 crystals, 83 quadrupole couplings of various elements lay typically 10% from the measured ones, and within 25% four times in five, though small ones can be far off."}, "notes": ["The gradients are for atoms at rest. Vzz is the tensor's principal value of largest size. A coupling is the size of eQVzz/h, for the isotope's tabulated quadrupole moment Q (Stone, IAEA, INDC(NDS)-0833, 2021). A site's number counts its element's sites in the structure's order."], "caution": "Some of these results are doubtful; see the notes after them.", "values": {"sites": {"Sr1": {"Vzz_1e21_V_per_m2": 3.96, "asymmetry": 0.18, "isotope": "87Sr", "quadrupole_coupling_size_MHz": 29.2, "highest_NQR_line_MHz": 4.85}, "Sr2": {"Vzz_1e21_V_per_m2": 3.86, "asymmetry": 0.59, "isotope": "87Sr", "quadrupole_coupling_size_MHz": 28.4, "highest_NQR_line_MHz": 4.6}, "Cu": {"Vzz_1e21_V_per_m2": -2.25, "asymmetry": 0.49, "Vzz_axis": "towards a neighbouring Se", "isotope": "63Cu", "quadrupole_coupling_size_MHz": 12.0, "highest_NQR_line_MHz": 6.22}, "Zr": {"Vzz_1e21_V_per_m2": -4.75, "asymmetry": 0.21, "isotope": "91Zr", "quadrupole_coupling_size_MHz": 20.2, "highest_NQR_line_MHz": 6.0}, "Se1": {"Vzz_1e21_V_per_m2": -13.4, "asymmetry": 0.11}, "Se2": {"Vzz_1e21_V_per_m2": -7.64, "asymmetry": 0.55}, "Se3": {"Vzz_1e21_V_per_m2": -5.03, "asymmetry": 0.67}, "Se4": {"Vzz_1e21_V_per_m2": 3.44, "asymmetry": 0.94}, "Se5": {"Vzz_1e21_V_per_m2": 18.3, "asymmetry": 0.39}}}, "structure": {"cell": {"a": 3.986, "b": 17.898, "c": 12.468}, "sites": [["Sr", "4a", 0, 0.1199, 0], ["Sr", "4a", 0, 0.1187, 0.3595], ["Cu", "4a", 0, 0.4346, 0.1024], ["Zr", "4a", 0, 0.1949, 0.6884], ["Se", "4a", 0, 0.0429, 0.7016], ["Se", "4a", 0, 0.2983, 0.3354], ["Se", "4a", 0, 0.3038, 0.0377], ["Se", "4a", 0, 0.3445, 0.681], ["Se", "4a", 0, 0.4994, 0.937]], "relaxed_in": "r²SCAN+rVV10", "starting_structure": "a calculated one from the Alexandria database"}, "ground_state": {"method": "r²SCAN+rVV10", "program": "dft", "energy_above_hull_meV_per_atom": 34, "magnetic_order": "none"}, "notes_on_the_results": {"notes": ["By Löwdin's projections, Cu's d orbitals hold 9.65 electrons, and dxy + dx²−y² − (dxz + dyz)/2 − dz² is −0.10, with z along the axis of Vzz. These counts move charge from anions to cations, so they compare only between sites with like neighbours, and to about 0.03 electron. A positive imbalance makes Vzz more positive, but uneven p orbitals, which aren't counted, often outweigh it.", "At Sr1, Sr2, Zr, Se1, Se2, Se3, Se4 and Se5, a coarser mesh of k-points may change the gradient by up to a quarter, or by 0.04 × 10²¹ V/m² where it is small.", "Where the asymmetry is near 1, Vzz's sign and axis say little."]}, "run_times": {"this_property": ["r²SCAN+rVV10 single point with electric field gradients, 2 runs (18 atoms): 50 s (240 k-points) and 92 s (540 k-points) on 16 vCPUs (AMD EPYC).", "r²SCAN+rVV10 single point (18 atoms, 240 k-points): 71 s on 16 vCPUs (AMD EPYC).", "Together these used 57 vCPU-minutes."]}}